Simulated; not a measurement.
{"formula": "GdBr2Cl", "space_group": "C2/m", "property": "effective masses", "method": {"name": "r²SCAN+rVV10 without spin–orbit coupling or phonons, as the bare bands' conductivity masses, averaged over each edge's carriers at 300 K", "program": "The DFT code and BoltzTraP2 26.3.1"}, "notes": ["The layers lie in the ab plane.", "A carrier's mass is the harmonic mean over directions.", "The distance to the next band is the least at one k-point, among the states within 0.1 eV of the edge.", "Spin–orbit coupling on its heavy atoms can change the masses markedly.", "The moments are held in their order, which a real crystal may have lost at 300 K. Another order, even of nearly the same energy, can halve or double a heavy mass.", "Values are capped at 50 mₑ. A heavier mass is only rough, and the interpolation's noise can make it far too light.", "Coordinates of k are in the reciprocal axes of the conventional cell.", "The remaining notes are on the crystal's structure and ground state.", "The gap of a halide in r²SCAN+rVV10 is typically 25 to 35% too narrow, by our tests.", "r²SCAN+rVV10 can choose the wrong magnetic order, or give one to a crystal that really has none."], "caution": "Some of these results are doubtful; see the notes after them.", "structure": {"cell": {"a": 7.221, "b": 12.088, "c": 6.701, "beta": 110.44}, "sites": [["Gd", "4g", 0, 0.1653, 0], ["Br", "8j", 0.2436, 0.1713, 0.7493], ["Cl", "4i", 0.2083, 0, 0.2401]], "relaxed_in": "r²SCAN+rVV10", "starting_structure": "a calculated one from the Open Quantum Materials Database"}, "values": {"electron_mass_mₑ": "over 50", "electron_masses_by_direction_mₑ": {"along b": "over 50", "at 4° from a": "over 50", "at 4° from the normal to the ab plane": "over 50"}, "electron_mass_within_layers_mₑ": "over 50", "electron_density_of_states_mass_mₑ": 42, "effective_density_of_conduction_states_at_300_K_per_cm3": 6.9e+21, "conduction_bottom_at": "zone-boundary point k = (0, 1, 0.5)", "distance_to_the_next_conduction_band_of_its_spin_eV": 0.03, "hole_mass_mₑ": 2.1, "hole_masses_by_direction_mₑ": {"at 4° from [101]": 0.89, "along [10−1]": 5.3, "along b": 7.4}, "hole_mass_within_layers_mₑ": 3.3, "hole_density_of_states_mass_mₑ": 3.0, "effective_density_of_valence_states_at_300_K_per_cm3": 1.3e+20, "valence_top_at": "zone-boundary point k = (0, 1, 0)", "distance_to_the_next_valence_band_of_its_spin_eV": 0.13}, "ground_state": {"method": "r²SCAN+rVV10", "program": "dft", "energy_above_hull_meV_per_atom": 44, "magnetic_order": "antiferromagnetic"}, "notes_on_the_results": {"notes": ["Electrons, whose edge lies at the zone-boundary point k = (0, 1, 0.5): 370 mₑ along b, 390 at 4° from a and 1000 at 4° from the normal to the ab plane, with a harmonic mean of 480. Within the layers the mass runs from 370 mₑ along b to 390 along a, with a harmonic mean of 380. Their density-of-states mass, with all bands and valleys, is 42.2 mₑ. At the edge's own wavevector, the next band of its spin lies 0.06 eV higher. Among the states within 0.1 eV of the edge, that vertical distance falls to about 0.03 eV.", "HSE06 puts the conduction bottom at zone-boundary point k = (0.5, 0.5, −0.5), so the electrons' masses may differ from these.", "The conduction bottom is probably gadolinium's empty 4f level, as it chiefly was in 161 of the 162 similar crystals with such heavy electrons whose edges we analysed. The electrons' masses then depend strongly on where that level falls, and in one repeat a second code's was nearly three times as heavy."], "on_the_method": {"known_error": "We have no test on magnets or on bands as narrow as its electrons', whose masses depend strongly on the functional, and whose real carriers often hop as small polarons."}}, "run_times": {"this_property": ["r²SCAN+rVV10 single point with band energies, 5 runs (8 atoms, 135 k-points, spin-polarised): from 29 s (bands at 68 k-points) to 95 s (bands at 266 k-points) on 16 vCPUs (Intel Xeon), summing to 5.1 min.", "BoltzTraP2, band interpolation and Boltzmann transport (8 atoms, 22 bands, 588 irreducible k-points): 11 s on 4 vCPUs (Intel Xeon).", "Together these used 82 vCPU-minutes."]}}